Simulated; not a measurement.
{"formula": "CsMn2O4", "space_group": "Pmmn", "property": "band gap", "method": {"name": "HSE06, without phonons or spin–orbit coupling", "program": "dft", "known_error": "In our tests on 44 magnetic insulators of 3d metals, HSE06 missed the measured gap, mostly an edge of absorption, by 0.7 eV on average, and was usually too wide."}, "notes": ["Coordinates of k are in the reciprocal axes of the conventional cell.", "The remaining notes are on the crystal's structure and ground state.", "r²SCAN+U can choose the wrong magnetic order, or give one to a crystal that really has none."], "caution": "The crystal's structure or ground state is in some doubt; see the notes after the results.", "values": {"band_gap_eV": 2.28, "gap_type": "direct", "valence_top_at": "zone-boundary point k = (0, 0, 0.5)", "conduction_bottom_at": "zone-boundary point k = (0, 0, 0.5)", "least_direct_gap_eV": 2.28, "sizes_of_the_largest_moments_within_atomic_spheres_μB": {"Mn": 3.33}}, "structure": {"origin_choice": 2, "cell": {"a": 5.735, "b": 13.937, "c": 5.331}, "sites": [["Cs", "2a", 0.25, 0.25, 0.1372], ["Cs", "2b", 0.25, 0.75, 0.3956], ["Mn", "4c", 0, 0, 0], ["Mn", "4e", 0.25, 0.0021, 0.5014], ["O", "4e", 0.25, 0.0659, 0.8232], ["O", "4e", 0.25, 0.562, 0.1761], ["O", "8g", 0.0018, 0.5771, 0.6261]], "relaxed_in": "r²SCAN+U (U = 1.7 eV on Mn)", "starting_structure": "a guess, made by putting other elements into another crystal's structure, and relaxing or resizing it with learned potentials"}, "ground_state": {"method": "r²SCAN+U", "program": "dft", "energy_above_hull_meV_per_atom": 0, "band_gap_eV": 1.0, "magnetic_order": "ferromagnetic", "kind_of_order_is_decided_in_this_method": false}, "notes_on_the_results": {"notes": ["Both edges belong to the majority spin.", "The remaining notes are on the crystal's structure and ground state.", "The magnetic order is undecided, since the lowest states are too close to rank with confidence.", "The gap depends on the order: in r²SCAN+U and on the same k-points, another state, with opposed spins and no net moment, has a gap that is 0.11 eV wider."]}, "run_times": {"this_property": ["HSE06 single point with band energies (28 atoms, 18 k-points, bands at 6 k-points, spin-polarised): 97 s on 16 vCPUs (Intel Xeon)."]}}